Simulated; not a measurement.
{"formula": "CaZrO3", "space_group": "Pnma", "property": "point defect", "of": {"defect": "Dy on Ca's site"}, "method": {"name": "r²SCAN supercell at one k-point, searched from several starting structures in PBEsol, corrected for its size, and set against HSE06's band edges, with the energies of the states that are stable or nearly so from a larger supercell of 200 atoms, with the 4f electrons of Dy held in the core, as many as Dy³⁺ has", "program": "VASP 6.6.1, with our DFT code for the band edges and the permittivity, and pydefect 0.10.1 for the correction", "known_error": "This sort of defect wasn't checked systematically, but donors' levels deeper than 0.1 eV were 0.4 eV from measured ones on average, and anion vacancies' 0.6 eV; any level at which the 4f shell of Dy gains or loses an electron is missing, and so is any charge that needs one; formation energies were 0.5 eV off for Schottky and Frenkel pairs, nearly all in halides, and a like calculation of neutral oxygen vacancies was 0.8 eV off; those tests had no larger supercell."}, "notes": ["Charges from +1 to −1 were calculated, in a supercell of 80 atoms whose images lie 11.2 Å apart. There, at one mean-value k-point, away from Γ, VASP relaxed eleven defect structures with PBEsol, and then, with r²SCAN, the best at each charge that the defect held. A relaxation stops, often at its first step in the second functional, once it is predicted to gain under 4 meV more in the first or 8 meV in the second, and that gain is counted. One that runs out of steps may have up to 50 meV left. The size correction (after Kumagai and Oba) uses a static permittivity of 29 to 53 by axis.", "The remaining notes are on the crystal's structure and ground state.", "The gap in r²SCAN is typically 20 to 30% too narrow, by our tests."], "caution": "Some of these results are doubtful; see the notes after them.", "values": {"host_band_gap_eV": 5.64, "stable_charges": [1, 0], "further_charges_may_be_stable": true, "transition_levels": [{"charges": "+1/0", "above_valence_band_eV": null, "below_conduction_band_eV": null}], "formation_energy_with_fermi_level_at_valence_band_top_eV": {"+1": -4.49, "0": null}, "formation_energy_with_fermi_level_in_mid_gap_eV": -1.67, "growth_for_these_energies": {"favours_the_defect": "most", "chemical_potentials_from_elements_at_0_K_eV": {"Dy": -1.29, "Ca": -0.84}, "in_equilibrium_with": ["solid Dy₂O₃ from the Materials Project", "solid ZrO (structure by analogy)", "solid Dy₄Zr₃O₁₂ (structure by analogy)"]}, "unpaired_electrons_outside_4f_shells": {"+1": 0, "0": 1}}, "structure": {"cell": {"a": 5.771, "b": 8.013, "c": 5.579}, "sites": [["Ca", "4c", 0.0516, 0.25, 0.4862], ["Zr", "4a", 0, 0, 0], ["O", "4c", 0.4583, 0.25, 0.6078], ["O", "8d", 0.2002, 0.5573, 0.6975]], "relaxed_in": "r²SCAN", "starting_structure": "a measured one from the Crystallography Open Database"}, "ground_state": {"method": "r²SCAN", "program": "our DFT code", "energy_above_hull_meV_per_atom": 0, "magnetic_order": "none"}, "notes_on_the_results": {"notes": ["Aligned by the mean electrostatic potential, HSE06's valence-band top lies 0.73 eV below r²SCAN's, and its conduction-band bottom 0.34 eV above r²SCAN's, whose gap is 4.57 eV with the supercell's settings. Unless it is said below, a deep level stays put while those edges move, so its depth changes by that edge's shift.", "With r²SCAN, VASP also relaxed the states that are stable or nearly so in a larger supercell, of 200 atoms whose images lie 14.9 Å apart, and corrected them likewise. That changed their energies by −0.01 eV at +1 and 0.00 eV at 0 with the electron trapped. The results include those changes, while the structures and any other state's energy are the first cell's. Counting from the valence-band top, the first cell alone gave (+1/0) at 5.49 eV. Not all of that is settled.", "It isn't known whether the defect can turn negative.", "At a charge of +1, it has 7 O at 2.27 to 2.76 Å, where Ca had 7 O at 2.33 to 2.86 Å. At a charge of 0 the defect has the localised electron. 52% of its orbital is on one Zr. The Zr's 6 bonds to O, of 2.07 to 2.13 Å, lengthen by between 0.03 and 0.06 Å.", "The 4f electrons of Dy are held in the core, so any band edge, level or trapping that they would bring is left out. At a charge of −1 the extra electrons spread widely from each of the search's usual starting structures that settled in PBEsol, whose conduction band lies too low. So four distorted starting structures were relaxed again at a k-point where that band lies 0.20 eV higher. None gave a settled structure with those electrons localised in the gap. A DX centre isn't ruled out.", "These further numbers aren't settled. The distortion that traps the electron costs 0.76 eV, so that its light would peak at 4.74 eV.", "At a charge of 0 the electron is loosely trapped. In our tests such ones came out up to 1.1 eV deeper than in HSE06, so that charge's energy and levels aren't settled.", "These numbers aren't settled, and are only for information. With the Fermi level at the valence-band top, the formation energy came out at 1.02 eV at a charge of 0. A localised carrier's energy is from an orbital of the distorted cell without it, and moves with its band edge from r²SCAN to HSE06. Counted from the valence-band top, the runs put the level (+1/0) at 5.51 eV.", "O₂ is taken as no richer than at 1000 K and 1 bar, and all else is at 0 K. With the Fermi level less than 4.49 eV above the valence-band top its energy is below zero, so it would form until it had pushed the Fermi level back.", "Only the nearest neighbours are listed, so longer bonds may be left out. HSE06 often makes so wide a gap too narrow, by a few tenths of an eV or, in the widest, by over 2 eV, so levels may lie further from one edge or both than is given, and one just inside the true gap may be missed. The edges' error also passes into the formation energies of charged states, and of those with a shallow or localised carrier.", "The remaining notes are on the crystal's structure and ground state.", "Learned potentials relaxed some other structures of this formula and put them higher, and DFT didn't calculate them, so one may still be lower."]}, "run_times": {"this_property": ["Our DFT code, r²SCAN single point (20 atoms, 36 k-points): 9 s on 4 vCPUs (Intel Xeon 6975P-C).", "Our DFT code, HSE06 single point with band energies (20 atoms, 24 k-points, bands at 5 k-points): 79 s on 16 vCPUs (Intel Xeon).", "Our DFT code, r²SCAN single point with band energies (20 atoms, 90 k-points, bands at 4 k-points): 9 s on 4 vCPUs (AMD EPYC 9R45).", "Our DFT code, r²SCAN DFPT Γ-point phonons, permittivity and Born charges with their ground state (20 atoms, 36 k-points, further k-points of its own for the field's response): 32 s on 16 vCPUs (AMD EPYC).", "pydefect, finite-size charge corrections, 17 runs: 2 to 4 s each on 4 vCPUs, summing to 47 s.", "Its runs, timed or not, include those on the perfect crystal, and any on an element, but not those behind its hull of competing phases."]}}